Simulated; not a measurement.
{"formula": "Sc2GeO5", "space_group": "C2/c", "property": "large polarons", "method": {"name": "r²SCAN, by Fröhlich's model and Feynman's solution of it, from the band masses, the Born charges and the vibrations at Γ", "program": "dft", "known_error": "In our tests on six simple semiconductors and halides, the electrons' coupling lay within 20% of the value that follows from measurements in five (listed by Devreese, arXiv:cond-mat/0004497) and was half of it in CuCl (whose measured phonon we took from memory), and holes, edges of d or f bands and compounds of Pb, Bi or Po weren't tested."}, "notes": ["Masses are in electron masses, at the polar phonons' energy from each band edge, and α is the Fröhlich coupling. The model leaves out short-range forces, which can trap a carrier whatever its α.", "Here k is in the reciprocal vectors of the cell that is given.", "The remaining notes are on the crystal's structure and ground state.", "A crystal with this formula and space group has been made, but this one began from another, predicted structure, and needn't have the same arrangement of atoms.", "The gap in r²SCAN is typically 20 to 30% too narrow, by our tests."], "caution": "Some of these results are doubtful; see the notes after them.", "structure": {"cell": {"a": 13.959, "b": 6.533, "c": 10.139, "beta": 120.41}, "sites": [["Sc", "8f", 0.0476, 0.2521, -0.0041], ["Sc", "8f", 0.1384, 0.3808, 0.3477], ["Ge", "8f", 0.1824, 0.1022, 0.8117], ["O", "8f", 0.0108, 0.4025, 0.3894], ["O", "8f", 0.0748, 0.0344, 0.6302], ["O", "8f", 0.131, 0.3058, 0.8701], ["O", "8f", 0.1981, 0.3346, 0.1933], ["O", "8f", 0.2028, 0.0902, 0.4412]], "relaxed_in": "r²SCAN", "starting_structure": "a calculated one from the Alexandria database"}, "values": {"electron_frohlich_coupling": 2.89, "electron_polaron_binding_meV": 185, "electron_polaron_mass_m_e": 1.4, "hole_frohlich_coupling": null, "hole_polaron_binding_meV": null, "hole_polaron_mass_m_e": null, "mean_longitudinal_polar_phonon_meV": 62}, "ground_state": {"method": "r²SCAN", "program": "dft", "energy_above_hull_meV_per_atom": 44, "magnetic_order": "none"}, "notes_on_the_results": {"notes": ["ε∞ is 3.77 and ε₀ is 17.7, and 1/ε∞ − 1/ε₀, as a mean over directions, is 0.205. The longitudinal polar modes that screen most lie between 19 and 106 meV. One mean stands for them only roughly.", "Electrons, at Γ: the conductivity mass is 0.78, and α uses ⟨√m⟩² = 0.80. Summed over the polar modes, α is 2.89, and with a mean phonon of 62 meV the length √(ħ/2mω) is 8.8 Å. The polaron is bound by 185 meV, and its mass is 1.4. Another valley at a point near k = (0.33, 0.5, 0.13), 0.10 eV further from the gap, is left out.", "Holes, at a point near k = (0, 0.2, 0): the conductivity mass is 5.7, and α uses ⟨√m⟩² = 8.3. Summed over the polar modes, α is 9.35, and with a mean phonon of 61 meV the length √(ħ/2mω) is 2.7 Å. The polaron is bound by 748 meV, and its mass is 2300. With the band's anisotropy, the coupling is taken to add to the polaron's mass as α = 12.90 would in a round band. By direction and band, the masses run from about 2.6 to 29 or more, so one mass stands for them only roughly. The polaron's binding and mass are unsure, since so strongly coupled a carrier may well trap itself and hop, which a large polaron's model doesn't describe. None of these numbers for the holes counts as a value, since in r²SCAN another valley at the zone-boundary point k = (1, 0, 0), or a flat stretch of the band, lies within 0.05 eV of their edge, and the model leaves that out.", "The remaining notes are on the crystal's structure and ground state.", "The crystal lies 44 meV per atom above another structure of this formula, one from the Materials Project in space group C2/c too but with its atoms arranged differently."]}, "run_times": {"this_property": ["r²SCAN DFPT Γ-point phonons, permittivity and Born charges with their ground state (32 atoms, 30 k-points, further k-points of its own for the field's response): 70 s on 16 vCPUs (AMD EPYC).", "r²SCAN single point with band energies, 8 runs (32 atoms, 30 k-points): from 5 s (bands at 5 k-points) to 66 s (bands at 196 k-points) on 16 vCPUs, summing to 2.8 min.", "Together these used 63 vCPU-minutes."]}}